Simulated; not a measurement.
{"formula": "PrSiAs3", "space_group": "Pna2_1", "property": "electric field gradients and quadrupole couplings", "method": {"name": "r²SCAN", "program": "our DFT code", "known_error": "In our tests on 74 crystals, 83 quadrupole couplings of various elements lay typically 10% from the measured ones, and within 25% four times in five, though small ones can be far off."}, "notes": ["The gradients are for atoms at rest. Vzz is the tensor's principal value of largest size. A coupling is the size of eQVzz/h, for the isotope's tabulated quadrupole moment Q (Stone, IAEA, INDC(NDS)-0833, 2021). A site's number counts its element's sites in the structure's order.", "In our tests on five metals of lanthanides with 4f in the core, each relaxed in both codes, our DFT code's and VASP's gradients at atoms other than the lanthanide and Pt differed by up to a quarter, and small ones and their asymmetries by more.", "Any hyperfine field from the 4f moments of Pr is left out.", "The remaining notes are on the crystal's structure and ground state.", "Pr is calculated as trivalent, with its 4f electrons held in the core, so their moment and levels are left out. Its PAW file is pslibrary's, regenerated with an added f projector that was set by agreement with VASP."], "caution": "Some of these results are doubtful; see the notes after them.", "structure": {"cell": {"a": 6.038, "b": 26.496, "c": 5.933}, "sites": [["Pr", "4a", 0.0176, 0.0907, 0.0005], ["Pr", "4a", 0.0171, 0.4042, 0.5], ["Si", "4a", 0.0671, 0.7939, 0.0796], ["Si", "4a", 0.1068, 0.2918, 0.0785], ["As", "4a", 0.0213, 0.7895, 0.4733], ["As", "4a", 0.0116, 0.3743, 0.9973], ["As", "4a", 0.0209, 0.1234, 0.4971], ["As", "4a", 0.0622, 0.2866, 0.4724], ["As", "4a", 0.2062, 0.5017, 0.2161], ["As", "4a", 0.2078, 0.5016, 0.7898]], "relaxed_in": "r²SCAN", "starting_structure": "a calculated one from the Materials Project"}, "values": {"sites": {"Pr1": {"Vzz_1e21_V_per_m2": null}, "Pr2": {"Vzz_1e21_V_per_m2": null}, "Si1": {"Vzz_1e21_V_per_m2": -2.08, "asymmetry": 0.79}, "Si2": {"Vzz_1e21_V_per_m2": -2.11, "asymmetry": 0.81}, "As1": {"Vzz_1e21_V_per_m2": -10.4, "asymmetry": 0.3, "Vzz_axis": "at 59° to its shortest bond (to Si)", "isotope": "75As", "quadrupole_coupling_size_MHz": 78.0, "highest_NQR_line_MHz": 39.6}, "As2": {"Vzz_1e21_V_per_m2": 17.1, "asymmetry": 0.31, "Vzz_axis": "along b", "isotope": "75As", "quadrupole_coupling_size_MHz": 129, "highest_NQR_line_MHz": 65.3}, "As3": {"Vzz_1e21_V_per_m2": 17.1, "asymmetry": 0.13, "Vzz_axis": "at 14° to its shortest bond (to Si)", "isotope": "75As", "quadrupole_coupling_size_MHz": 129, "highest_NQR_line_MHz": 64.6}, "As4": {"Vzz_1e21_V_per_m2": -11.9, "asymmetry": 0.21, "Vzz_axis": "at 61° to its shortest bond (to Si)", "isotope": "75As", "quadrupole_coupling_size_MHz": 89.5, "highest_NQR_line_MHz": 45.1}, "As5": {"Vzz_1e21_V_per_m2": -30.6, "asymmetry": 0.34, "Vzz_axis": "along b", "isotope": "75As", "quadrupole_coupling_size_MHz": 230, "highest_NQR_line_MHz": 117}, "As6": {"Vzz_1e21_V_per_m2": -30.8, "asymmetry": 0.35, "Vzz_axis": "along b", "isotope": "75As", "quadrupole_coupling_size_MHz": 231, "highest_NQR_line_MHz": 118}}}, "ground_state": {"method": "r²SCAN", "program": "our DFT code", "energy_above_hull_meV_per_atom": 30, "magnetic_order_without_4f_moments": "none"}, "notes_on_the_results": {"notes": ["In 10²¹ V/m², Vzz comes out as +7.78 (asymmetry 0.45) at Pr1 and +6.76 (asymmetry 0.27) at Pr2. That isn't given as a value, since the 4f electrons are frozen as a round shell, which leaves out their own gradient.", "By Löwdin's projections, As3's p orbital along the axis of Vzz holds 1.08 electrons, and the two across it 1.39 each on average; As5's p orbital along the axis of Vzz holds 1.46 electrons, and the two across it 1.00 each on average; As6's p orbital along the axis of Vzz holds 1.46 electrons, and the two across it 1.00 each on average. These counts move charge from anions to cations, so they compare only between sites with like neighbours, and to about 0.03 electron. In our tests such counts followed large changes of a gradient, but not always those of about 10%.", "At Si1 and Si2, a coarser mesh of k-points may change the gradient by up to a quarter, or by 0.04 × 10²¹ V/m² where it is small.", "Where the asymmetry is near 1, Vzz's sign and axis say little.", "The remaining notes are on the crystal's structure and ground state.", "Learned potentials relaxed some other structures of this formula and put them higher, and DFT didn't calculate them, so one may still be lower."]}, "run_times": {"this_property": ["Our DFT code, r²SCAN single point with electric field gradients, 2 runs (40 atoms): 1.8 min (60 k-points) and 2.5 min (140 k-points) on 16 vCPUs (Intel Xeon).", "Our DFT code, r²SCAN single point (40 atoms, 98 k-points): 5.0 min on 16 vCPUs (Intel Xeon).", "Together these used 2.5 vCPU-hours."]}}